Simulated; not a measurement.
{"material": "amorphous SiO₂/largely crystalline HfO₂ with an oxide layer of Th, at 3.6×10¹⁴ cations/cm²", "family": "thinner and thicker dipole layers between amorphous silica and largely crystalline hafnia", "design": {"dopant": "Th", "codopant": null, "share": 50, "cations": 4}, "added_cations_1e14_per_cm2": {"Th": 3.63}, "method": "Learned potentials made this structure. NEP89 quenched the two films, and PET-MAD relaxed them, and then, with every mass set to 25 u, melted the middle of the stack at 5000 K, held it at 3200 K for 4.5 ps, cooled it to 1400 K in 9 ps and then to 100 K, and relaxed it. r²SCAN at 500 eV (PAW, Γ point, dipole correction) then relaxed it for up to 12 steps, towards 0.12 eV/Å. Atoms tagged 0 stayed where the potentials put them, and those tagged 2 moved as one body. The undoped stacks' and crystalline oxides' values were calculated beforehand in the DFT code, with the same PAW files. A threshold shift is the vacuum step of a blank, which is the same stack with a layer of HfO₂, less this stack's. The blank's layer has as many cations as this one. What HSE06 adds to the blank is taken from a blank with eight. No cell was tested for whether bonds still join the silica to the hafnia.", "check_against_measurements": "At this dose the method failed its check. With La, Al and Y, mean shifts from the blank were 0.165 V off, where predicting no shift gives 0.166, though the three came out in the measured order. From the stack with no layer, which wasn't the check's zero, they were 0.05 V off. The measured values were interpolated or scaled from other doses, and the other elements and quantities are unchecked at this one. No measured shift was compared for Th.", "limits": "There is no silicon channel, gate metal or fixed charge, and the layer was put at the interface by hand. The potentials have no explicit long-range electrostatics. PET-MAD's energies favour large dipoles more than r²SCAN's do, so it probably exaggerates differences between layers. The slab's free faces can set its gap. The melt's height is fixed by an assumed volume for each oxide, which the added thickness mostly repeats.", "note": "This is one small glass. Its step scatters from glass to glass by 0.6 to 1.2 V, depending on the layer, so only the mean of many is a prediction. A state's shares are as the DFT code divides it among the atoms, and another division would give other shares.", "zero_of_the_shifts": "The blank only adds HfO₂ to HfO₂, which should shift nothing, yet its vacuum step lies 0.21 ± 0.05 V from that of the stack with no layer, for an unknown cause. So the zero of these shifts is unsure by about that much, and those from the blank were mostly more negative than the measured ones.", "threshold_shift_of_all_cells_V": {"mean": -0.391, "standard_error": 0.071, "cells": 128, "mean_from_the_stack_with_no_layer": -0.178}, "r2SCAN": {"vacuum_step_hafnia_less_silica_eV": -2.687, "slab_gap_eV": 3.535, "highest_filled_state_shares": {"O": 0.95, "Si": 0.03, "Hf": 0.0, "Th": 0.01}, "lowest_empty_state_shares": {"O": 0.4, "Si": 0.0, "Hf": 0.6, "Th": 0.0}, "threshold_shift_V": 0.812, "largest_force_left_eV_per_angstrom": 0.097, "dopants": {"Th": {"effective_coordination_number": 5.01, "oxygen_bond_angstrom": 2.307, "share_of_its_oxygens_on_Si": 0.44, "share_of_its_oxygens_on_Hf": 0.67}}, "Si_O_Si_bridges": 43, "oxygens_on_one_Si": 10, "O_O_bonds": 0}, "structure_from_the_learned_potentials": {"cell_angstrom": [10.5, 10.5, 28.0], "elements": "O Si Si Si O O O Si O O O Si Si O Si O Si Si Si O Si O O Si O O O Si Si O O O O O Si O O Si O O Si O O O O Si O O Si O O O O Si O Si O O O Si Si O O Si O O O O O O O O Hf O O Hf O O O O Hf O O Hf Hf O Hf O O O Hf O Hf O O O O O Hf O Hf O O O Hf O O Hf O O Hf Hf O O Hf O O O O Hf Hf O O O O Hf O Hf O O Hf O O O Hf O O O Hf O Hf O O Hf O Th Th O Th O O O Th O O O", "tags": "111000111110010001101110010110011100010110000011001010110000011100100001212122111212211222111112212121112212111121222211221111222212112222221121111111111111", "positions_angstrom": [[3.463, 4.138, 12.514], [4.559, 3.757, 11.384], [6.68, 6.988, 9.084], [1.159, 3.825, 5.939], [6.919, 7.622, 5.955], [6.469, 1.469, 6.176], [10.332, 3.997, 9.836], [10.363, 2.639, 10.773], [7.233, 2.281, 13.615], [5.0, 7.291, 15.77], [2.144, 0.418, 13.04], [8.874, 3.632, 6.264], [10.361, 4.846, 8.44], [5.733, 0.232, 13.314], [3.841, 4.795, 5.743], [1.033, 4.197, 7.526], [7.846, 0.888, 6.853], [7.105, 1.477, 9.747], [4.444, 0.05, 9.884], [4.77, 3.497, 5.344], [7.313, 4.604, 10.667], [9.89, 1.304, 9.88], [1.462, 9.054, 14.989], [8.081, 8.376, 6.838], [1.217, 0.791, 8.176], [7.452, 3.081, 9.982], [1.856, 8.238, 7.356], [5.289, 0.03, 14.83], [0.348, 0.061, 9.338], [8.982, 2.022, 6.558], [10.392, 9.069, 8.808], [5.55, 1.121, 9.406], [5.878, 7.34, 10.412], [8.219, 4.997, 11.938], [2.26, 1.358, 7.073], [3.602, 4.779, 7.342], [3.718, 9.927, 8.566], [6.422, 1.456, 12.509], [2.317, 4.683, 5.15], [7.31, 0.874, 11.261], [2.007, 0.801, 11.472], [7.567, 8.204, 8.398], [1.594, 2.268, 5.924], [10.159, 4.002, 5.313], [4.715, 6.122, 5.421], [6.066, 3.047, 6.227], [4.203, 7.572, 12.65], [4.997, 9.523, 10.99], [0.318, 7.854, 7.832], [0.245, 6.421, 8.606], [1.147, 10.166, 10.704], [8.157, 9.908, 6.297], [9.641, 2.813, 12.181], [4.162, 3.597, 8.284], [5.208, 2.362, 11.922], [5.462, 8.15, 11.747], [7.372, 3.883, 5.703], [3.384, 2.216, 7.885], [7.768, 0.681, 8.439], [3.17, 9.232, 7.19], [5.41, 7.195, 6.431], [3.953, 3.781, 9.864], [7.57, 5.694, 9.481], [2.229, 10.43, 14.591], [5.585, 6.609, 7.946], [2.811, 0.039, 6.297], [3.385, 0.918, 10.707], [9.612, 7.793, 6.711], [8.996, 4.578, 7.587], [4.389, 8.449, 6.499], [5.712, 3.369, 7.799], [5.807, 4.764, 11.265], [4.204, 0.048, 22.421], [7.185, 7.11, 17.062], [5.677, 0.049, 21.036], [2.577, 0.029, 18.694], [2.912, 8.806, 22.793], [8.197, 7.047, 20.842], [9.501, 5.838, 15.078], [3.847, 9.141, 17.943], [0.506, 2.087, 16.996], [8.2, 3.548, 20.843], [1.694, 8.713, 19.23], [4.204, 3.549, 22.424], [6.789, 5.301, 21.328], [1.042, 0.006, 17.362], [0.352, 5.259, 16.355], [5.672, 7.05, 21.034], [0.105, 1.798, 22.844], [0.105, 8.8, 22.846], [5.688, 8.574, 17.373], [9.226, 1.524, 17.915], [8.304, 3.51, 18.615], [3.992, 1.532, 18.476], [2.115, 5.304, 19.148], [2.951, 0.05, 20.835], [5.352, 8.797, 22.849], [1.64, 5.397, 14.646], [9.456, 3.548, 22.424], [9.37, 9.05, 18.382], [1.538, 5.303, 21.322], [6.446, 0.071, 17.646], [9.299, 8.712, 15.592], [5.118, 1.438, 15.646], [1.542, 1.8, 21.321], [0.42, 7.052, 21.031], [10.022, 6.716, 17.639], [6.792, 1.799, 21.329], [1.564, 1.917, 19.089], [1.874, 7.052, 16.805], [8.107, 0.054, 18.736], [8.374, 7.146, 18.691], [5.676, 3.55, 21.037], [10.485, 3.236, 15.385], [1.541, 8.801, 21.319], [0.426, 0.05, 21.03], [0.103, 5.3, 22.846], [5.35, 5.3, 22.85], [10.076, 3.956, 17.837], [2.983, 3.478, 18.688], [9.454, 7.049, 22.424], [8.202, 0.043, 20.843], [4.768, 6.672, 18.161], [4.126, 4.886, 15.362], [7.071, 3.534, 17.035], [0.266, 8.618, 16.828], [2.949, 3.551, 20.84], [9.459, 0.046, 22.423], [8.163, 5.301, 22.797], [8.165, 1.801, 22.798], [5.689, 2.011, 17.477], [2.909, 5.305, 22.793], [3.774, 9.861, 14.815], [7.009, 1.93, 19.229], [6.79, 8.799, 21.327], [2.945, 7.058, 20.837], [0.424, 3.551, 21.031], [2.913, 1.802, 22.792], [4.201, 7.051, 22.422], [5.353, 1.799, 22.849], [2.898, 7.115, 18.62], [2.01, 3.567, 16.924], [8.163, 8.798, 22.8], [5.663, 5.373, 16.575], [6.861, 5.396, 14.94], [2.676, 3.474, 14.453], [3.199, 7.156, 14.559], [7.513, 5.314, 19.139], [7.686, 7.505, 14.644], [4.728, 3.889, 17.834], [6.742, 8.138, 12.753], [6.928, 8.668, 19.186], [8.637, 3.92, 13.826], [1.918, 1.314, 15.398], [6.252, 9.41, 15.504], [1.388, 2.282, 11.27]]}, "structure_after_r2SCAN": {"cell_angstrom": [10.5, 10.5, 28.0], "elements": "O Si Si Si O O O Si O O O Si Si O Si O Si Si Si O Si O O Si O O O Si Si O O O O O Si O O Si O O Si O O O O Si O O Si O O O O Si O Si O O O Si Si O O Si O O O O O O O O Hf O O Hf O O O O Hf O O Hf Hf O Hf O O O Hf O Hf O O O O O Hf O Hf O O O Hf O O Hf O O Hf Hf O O Hf O O O O Hf Hf O O O O Hf O Hf O O Hf O O O Hf O O O Hf O Hf O O Hf O Th Th O Th O O O Th O O O", "tags": "111000111110010001101110010110011100010110000011001010110000011100100001212122111212211222111112212121112212111121222211221111222212112222221121111111111111", "positions_angstrom": [[3.492, 4.563, 12.392], [4.581, 3.952, 11.361], [6.71, 6.965, 9.047], [1.159, 3.825, 5.939], [6.919, 7.622, 5.955], [6.469, 1.469, 6.176], [10.361, 3.998, 9.833], [10.426, 2.615, 10.714], [7.158, 2.218, 13.588], [5.073, 7.167, 15.406], [2.163, 0.574, 13.001], [8.874, 3.632, 6.264], [10.361, 4.846, 8.44], [5.59, 0.208, 13.014], [3.841, 4.795, 5.743], [1.033, 4.197, 7.526], [7.846, 0.888, 6.853], [7.101, 1.577, 9.666], [4.546, 0.097, 9.772], [4.77, 3.497, 5.344], [7.446, 4.632, 10.631], [9.912, 1.287, 9.859], [1.477, 9.004, 14.738], [8.081, 8.376, 6.838], [1.217, 0.791, 8.176], [7.542, 3.151, 9.869], [1.856, 8.238, 7.356], [5.301, -0.1, 14.543], [0.359, 0.047, 9.323], [8.982, 2.022, 6.558], [10.392, 9.069, 8.808], [5.529, 1.295, 9.326], [5.834, 7.207, 10.343], [8.36, 4.973, 11.914], [2.26, 1.358, 7.073], [3.602, 4.779, 7.342], [3.718, 9.927, 8.566], [6.301, 1.539, 12.432], [2.317, 4.683, 5.15], [7.236, 1.046, 11.199], [2.077, 0.799, 11.393], [7.567, 8.204, 8.398], [1.594, 2.268, 5.924], [10.159, 4.002, 5.313], [4.715, 6.122, 5.421], [6.066, 3.047, 6.227], [4.281, 7.777, 12.411], [5.363, 9.56, 10.655], [0.318, 7.854, 7.832], [0.245, 6.421, 8.606], [1.19, 10.162, 10.68], [8.157, 9.908, 6.297], [9.728, 2.7, 12.135], [4.162, 3.597, 8.284], [5.02, 2.525, 12.072], [5.589, 8.23, 11.548], [7.372, 3.883, 5.703], [3.384, 2.216, 7.885], [7.768, 0.681, 8.439], [3.17, 9.232, 7.19], [5.41, 7.195, 6.431], [3.981, 3.847, 9.856], [7.687, 5.747, 9.47], [2.317, 10.345, 14.459], [5.585, 6.609, 7.946], [2.811, 0.039, 6.297], [3.518, 0.797, 10.775], [9.612, 7.793, 6.711], [8.996, 4.578, 7.587], [4.389, 8.449, 6.499], [5.712, 3.369, 7.799], [5.948, 4.766, 11.241], [4.324, -0.026, 22.031], [7.285, 7.03, 16.681], [5.796, -0.025, 20.646], [2.682, -0.056, 18.298], [3.031, 8.731, 22.403], [8.316, 6.973, 20.451], [9.613, 5.709, 14.858], [3.941, 9.058, 17.566], [0.608, 1.986, 16.73], [8.32, 3.474, 20.453], [1.809, 8.627, 18.859], [4.324, 3.474, 22.033], [6.908, 5.227, 20.937], [1.039, -0.108, 17.12], [0.524, 5.18, 16.113], [5.791, 6.975, 20.644], [0.225, 1.724, 22.454], [0.224, 8.725, 22.456], [5.775, 8.473, 16.978], [9.296, 1.451, 17.557], [8.387, 3.425, 18.232], [4.1, 1.459, 18.139], [2.22, 5.228, 18.777], [3.071, -0.025, 20.445], [5.472, 8.723, 22.459], [1.706, 5.221, 14.366], [9.576, 3.474, 22.034], [9.445, 8.944, 18.083], [1.658, 5.229, 20.932], [6.559, -0.014, 17.254], [9.357, 8.631, 15.341], [5.112, 1.309, 15.353], [1.661, 1.726, 20.93], [0.54, 6.977, 20.641], [10.146, 6.625, 17.368], [6.911, 1.724, 20.939], [1.68, 1.853, 18.718], [1.974, 6.922, 16.45], [8.2, -0.035, 18.347], [8.448, 7.067, 18.31], [5.796, 3.475, 20.646], [10.642, 3.064, 15.079], [1.66, 8.727, 20.929], [0.545, -0.024, 20.64], [0.222, 5.226, 22.456], [5.469, 5.226, 22.459], [10.187, 3.86, 17.535], [3.117, 3.405, 18.314], [9.574, 6.975, 22.033], [8.322, -0.032, 20.453], [4.873, 6.594, 17.808], [4.22, 4.74, 15.058], [7.204, 3.408, 16.624], [0.35, 8.518, 16.527], [3.069, 3.477, 20.449], [9.579, -0.028, 22.032], [8.282, 5.227, 22.407], [8.285, 1.727, 22.408], [5.786, 1.914, 17.115], [3.029, 5.23, 22.403], [3.818, 9.699, 14.602], [7.098, 1.848, 18.857], [6.909, 8.725, 20.936], [3.064, 6.984, 20.447], [0.543, 3.477, 20.641], [3.032, 1.727, 22.402], [4.321, 6.976, 22.032], [5.472, 1.724, 22.459], [3.008, 7.039, 18.236], [2.122, 3.542, 16.588], [8.282, 8.724, 22.409], [5.754, 5.286, 16.222], [6.963, 5.315, 14.614], [2.745, 3.312, 14.153], [3.3, 6.908, 14.152], [7.57, 5.225, 18.756], [7.851, 7.381, 14.28], [4.872, 3.804, 17.509], [6.898, 8.207, 12.494], [6.999, 8.592, 18.812], [8.699, 3.765, 13.779], [2.15, 1.193, 15.372], [6.329, 9.305, 15.133], [1.5, 2.294, 11.134]]}, "run_times": ["melt and quench of 2 cells with the learned potential PET-MAD, 64 runs (156 atoms): 2,173 to 4,870 s each on 4 vCPUs (AMD EPYC, Intel Xeon).", "r²SCAN relaxation, 128 runs (156 atoms): 116 to 802 s each on 16 vCPUs (AMD EPYC, Intel Xeon).", "HSE06 single point, 4 runs (156 atoms): 356 to 681 s each on 16 vCPUs (AMD EPYC, Intel Xeon)."]}